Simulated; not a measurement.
{"formula": "Hf4N5", "space_group": "I4/m", "property": "Bader charges", "method": {"name": "r²SCAN, with Bader's analysis of the density", "program": "our DFT code", "known_error": "In our tests on over 100 crystals, our DFT code's and VASP's mean charges of an element differed by 0.01 e in the median, and by about 0.3 e at most, in perchlorates, where our DFT code's match a calculation with all the electrons."}, "notes": ["Sites are numbered by element in the order of the structure's list, and are given only where an element's atoms differ by 0.05 e or more.", "A Bader charge is not an oxidation state: in a salt it's usually smaller, and in an alloy it also counts how the atoms share the space.", "Our own script averages the atoms' charges, and gives any maximum of the density on a bond between two like atoms of a non-metal or metalloid to those atoms.", "Electrons between the atoms, as in an electride, count as an atom's unless the density has a maximum there.", "The values leave out spin–orbit coupling."], "structure": {"cell": {"a": 7.153, "c": 4.414}, "sites": [["Hf", "8h", 0.1027, 0.2894, 0], ["N", "2a", 0, 0, 0], ["N", "8h", 0.1828, 0.6089, 0]], "relaxed_in": "r²SCAN", "starting_structure": "a calculated one from the Alexandria database"}, "values": {"mean_charges_e": {"Hf": 2.29, "N": -1.83}, "charges_of_unlike_sites_e": {"N1": -1.75, "N2": -1.86}, "mean_basin_volumes_Å3": {"Hf": 10.7, "N": 14.0}}, "ground_state": {"method": "r²SCAN", "program": "our DFT code", "energy_above_hull_meV_per_atom": 32, "magnetic_order": "none"}, "run_times": {"this_property": ["Our DFT code, r²SCAN single point with Bader charges (9 atoms, 768 k-points): 25 s on 4 vCPUs (AMD EPYC)."]}}